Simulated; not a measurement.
{"formula": "K3Ca2SnCl9", "space_group": "P-3m1", "property": "orbital make-up of the electronic states", "method": {"name": "r²SCAN+rVV10, with Löwdin's projections of the states", "program": "our DFT code", "known_error": "In our tests on 61 crystals, our DFT code and VASP agreed within 0.05 eV on a centre and 1 point on a share nine times in ten, but another choice of orbitals often changes a share by 10 to 60% of itself, and typically moves a centre by 0.1 eV, or by 0.3 for an early metal's d and 0.7 for a metal's p."}, "notes": ["Our DFT code projects the states on free atoms' orbitals, made orthogonal by Löwdin's method, and our own script averages over energy, so counts and shares are approximate.", "A shell's centre is the mean energy of the middle 80% of its filled states, over all its element's atoms, and its marks are the means around their 10% and 90% points. Its count includes its share of the bonds, so a formally empty shell has one too.", "Energies are from the valence-band top, and states are counted down to −17 eV. A shell may have gaps between its marks, so its centre is a mean and needn't be a level. Weight in a distant band can pull a mark far out, and the centre too.", "The shares of the highest filled and the lowest empty state are means over any states that are degenerate with them. Those within 0.3 eV can differ, since a flatter band nearby can outweigh that state.", "The rest of the states lies in shells that aren't named, such as most elements' outer s, or in no orbital, as between the atoms. At the lowest empty state it is so large that the named shells are a poor description. Most metals' empty p shells aren't projected on, so their neighbours' counts and shares take in part of that weight.", "The empty d shell of Ca is projected on for the shares, and not for the counts.", "The d shell of Ca is wide enough to take in part of the neighbours' states, so its weight in the filled states can be too high.", "These states are calculated without spin–orbit coupling, which would split Sn 5p.", "The remaining notes are on the crystal's structure and ground state.", "The gap of a halide in r²SCAN+rVV10 is typically 25 to 35% too narrow, by our tests."], "caution": "The crystal's structure or ground state is in some doubt; see the notes after the results.", "values": {"filled_shells": {"K 3p": {"electrons_per_atom": 6.0, "centre_eV": -13.34, "lower_mark_eV": -13.4, "upper_mark_eV": -13.2}, "Sn 5s": {"electrons_per_atom": 2.0, "centre_eV": -4.06, "lower_mark_eV": -7.7, "upper_mark_eV": 0.0}, "Sn 5p": {"electrons_per_atom": 1.3, "centre_eV": null, "lower_mark_eV": null, "upper_mark_eV": -3.0}, "Cl 3p": {"electrons_per_atom": 5.7, "centre_eV": -2.44, "lower_mark_eV": -3.5, "upper_mark_eV": -1.6}}, "shares_within_0.3_eV_of_the_valence_band_top_percent": {"Cl 3p": 55, "Sn 5s": 36, "Ca 3d": 4, "the rest": 5}, "shares_within_0.3_eV_of_the_conduction_band_bottom_percent": {"Sn 5p": 58, "Cl 3p": 10, "Ca 3d": 9, "the rest": 22}, "shares_of_the_highest_filled_state_percent": {"Cl 3p": 56, "Sn 5s": 36, "Ca 3d": 4, "the rest": 4}, "shares_of_the_lowest_empty_state_percent": {"Sn 5s": 2, "Cl 3p": 1, "Ca 3d": 1, "the rest": 97}}, "structure": {"cell": {"a": 7.527, "c": 9.617}, "sites": [["K", "1a", 0, 0, 0], ["K", "2d", "1/3", "2/3", 0.271], ["Ca", "2d", "1/3", "2/3", 0.8341], ["Sn", "1b", 0, 0, 0.5], ["Cl", "3e", 0.5, 0, 0], ["Cl", "6i", 0.1624, 0.8376, 0.6868]], "relaxed_in": "r²SCAN+rVV10", "starting_structure": "a calculated one from the Alexandria database"}, "ground_state": {"method": "r²SCAN+rVV10", "program": "our DFT code", "energy_above_hull_meV_per_atom": 92, "magnetic_order": "none"}, "notes_on_the_results": {"notes": ["Part of Sn 5p lies far down, among the s bands, which pull its lower mark down to −14.6 eV, and can pull its centre too, which comes out at −5.58 eV, so neither is given as a value.", "The highest energy at which K 3p holds most of the states is −13.23 eV, and the next band begins 6.80 eV above that.", "The remaining notes are on the crystal's structure and ground state.", "The crystal's relaxation moved far from the starting structure."]}, "run_times": {"this_property": ["Our DFT code, r²SCAN+rVV10 single point with density of states, 2 runs (15 atoms, 48 k-points, 486-point k-mesh for the density of states): 24 to 44 s each on 16 vCPUs (Intel Xeon).", "Of these, the runs added for the analysis of the shells (methods run: r²SCAN+rVV10) used 12 vCPU-minutes.", "Of these, the runs added for the analysis of the band edges (methods run: r²SCAN+rVV10) used 6.4 vCPU-minutes.", "A calculation may also rest on runs that weren't added for it."]}}